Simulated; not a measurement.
{"material": "amorphous Sc₀.₇Si₀.₃O₁.₆₅ on 4H-SiC", "family": "amorphous insulators on GaN and silicon carbide", "design": {"channel": "4H-SiC", "host": "Sc", "guest": "Si", "share": 0.3, "nitrogen": 0}, "what": "one periodic stack of amorphous Sc₀.₇Si₀.₃O₁.₆₅ and 4H-SiC(0001), with two interfaces", "formula": "Sc28C120H24O78Si132", "method": "Quenched from the melt with the learned potential PET-MAD, and partly relaxed in r²SCAN with the channel's inner planes held. The barriers use this stack's line-up, HSE06 edges for the channel, and dielectric-dependent PBE0 edges for the vibrating glass. The channel is two mirrored halves, whose backs are capped with hydrogen and face each other across a gap.", "check_against_measurements": {"summary": "Barriers for holes were compared with 18 photoemission values from three groups, mostly of simple oxides on GaN. A change of insulator within one group's values was 0.63 eV off, against 1.03 eV for predicting no change, but among the metal oxides alone it was hardly better than predicting no change. Barriers for electrons failed the same check (1.6 eV off, no better than no change), and oxynitrides, the interface's own dipole and the other properties are unchecked.", "properties": {"barrier for holes": {"bar": "missed, with an error in a change of 0.63 eV, where 0.5 was allowed and predicting no change gives 1.03", "least_change_taken_as_resolved": "0.65 eV"}}, "failed": {"barrier for electrons": "an error in a change of 1.63 eV, against a bar of 0.50 and 1.60 for predicting no change"}}, "caveats": ["The hybrid's gaps of these glasses can miss those of real films by about 2 eV either way. Silica's is 9.9 eV against a measured 8.9 (Afanas'ev and Stesmans, 2000), and MgO's barriers on GaN are 2.3 eV for holes and 0.1 for electrons, against a measured 1.2 and 2.8 (Supardan and colleagues, 2019)."], "caution": "Some of these results are doubtful; see the notes after them.", "quench_ps": 13.8, "barriers_ev": {"electrons": 0.707, "holes": 2.995}, "r2scan_gap_at_one_k_point_ev": 2.496, "largest_force_left_ev_angstrom": 0.071, "structure_from_learned_potential": {"lattice_angstrom": [[9.228, 5.328, 0.0], [-9.228, 5.328, 0.0], [0.0, 0.0, 45.445]], "sites_fractional": [["Si", 0.9981, 0.4961, 0.6045], ["Si", 0.1631, 0.831, 0.6032], ["Si", 0.9943, 0.9985, 0.6048], ["Si", 0.1666, 0.3324, 0.6049], ["Si", 0.3275, 0.6668, 0.6015], ["Si", 0.3287, 0.1636, 0.6031], ["Si", 0.4949, 0.4968, 0.6051], ["Si", 0.6591, 0.8262, 0.6033], ["Si", 0.4986, 0.999, 0.6025], ["Si", 0.6664, 0.3305, 0.6034], ["Si", 0.8305, 0.6639, 0.6023], ["Si", 0.8303, 0.1618, 0.6028], ["C", 0.1604, 0.6643, 0.5888], ["C", 0.3315, 0.9991, 0.5893], ["C", 0.1629, 0.1646, 0.5903], ["C", 0.331, 0.498, 0.5897], ["C", 0.4977, 0.8329, 0.5886], ["C", 0.4976, 0.3317, 0.5907], ["C", 0.6607, 0.6613, 0.5896], ["C", 0.8281, 0.9937, 0.5895], ["C", 0.665, 0.165, 0.5889], ["C", 0.832, 0.4969, 0.5896], ["C", 0.9977, 0.834, 0.5898], ["C", 0.9995, 0.3299, 0.59], ["Si", 0.165, 0.666, 0.5477], ["Si", 0.333, 0.9999, 0.5477], ["Si", 0.1655, 0.1663, 0.5482], ["Si", 0.333, 0.4993, 0.548], ["Si", 0.5, 0.8337, 0.5474], ["Si", 0.4997, 0.3334, 0.5483], ["Si", 0.665, 0.6653, 0.5479], ["Si", 0.8325, 0.9985, 0.5479], ["Si", 0.6664, 0.1665, 0.5476], ["Si", 0.8334, 0.4991, 0.548], ["Si", 0.9996, 0.8338, 0.5481], ["Si", 0.0005, 0.333, 0.5483], ["C", 0.1667, 0.5, 0.5339], ["C", 0.3333, 0.8333, 0.5339], ["C", 0.1667, 1.0, 0.5339], ["C", 0.3333, 0.3333, 0.5339], ["C", 0.5, 0.6667, 0.5339], ["C", 0.5, 0.1667, 0.5339], ["C", 0.6667, 0.5, 0.5339], ["C", 0.8333, 0.8333, 0.5339], ["C", 0.6667, 1.0, 0.5339], ["C", 0.8333, 0.3333, 0.5339], ["C", 0.0, 0.6667, 0.5339], ["C", 0.0, 0.1667, 0.5339], ["Si", 0.1667, 0.5, 0.4922], ["Si", 0.3333, 0.8333, 0.4922], ["Si", 0.1667, 1.0, 0.4922], ["Si", 0.3333, 0.3333, 0.4922], ["Si", 0.5, 0.6667, 0.4922], ["Si", 0.5, 0.1667, 0.4922], ["Si", 0.6667, 0.5, 0.4922], ["Si", 0.8333, 0.8333, 0.4922], ["Si", 0.6667, 1.0, 0.4922], ["Si", 0.8333, 0.3333, 0.4922], ["Si", 0.0, 0.6667, 0.4922], ["Si", 0.0, 0.1667, 0.4922], ["C", 0.1667, 0.6667, 0.4783], ["C", 0.3333, 0.0, 0.4783], ["C", 0.1667, 0.1667, 0.4783], ["C", 0.3333, 0.5, 0.4783], ["C", 0.5, 0.8333, 0.4783], ["C", 0.5, 0.3333, 0.4783], ["C", 0.6667, 0.6667, 0.4783], ["C", 0.8333, 0.0, 0.4783], ["C", 0.6667, 0.1667, 0.4783], ["C", 0.8333, 0.5, 0.4783], ["C", 0.0, 0.8333, 0.4783], ["C", 0.0, 0.3333, 0.4783], ["Si", 0.1667, 0.6667, 0.4368], ["Si", 0.3333, 0.0, 0.4368], ["Si", 0.1667, 0.1667, 0.4368], ["Si", 0.3333, 0.5, 0.4368], ["Si", 0.5, 0.8333, 0.4368], ["Si", 0.5, 0.3333, 0.4368], ["Si", 0.6667, 0.6667, 0.4368], ["Si", 0.8333, 0.0, 0.4368], ["Si", 0.6667, 0.1667, 0.4368], ["Si", 0.8333, 0.5, 0.4368], ["Si", 0.0, 0.8333, 0.4368], ["Si", 0.0, 0.3333, 0.4368], ["C", 1.0, 0.5, 0.4231], ["C", 0.1667, 0.8333, 0.4231], ["C", 0.0, 0.0, 0.4231], ["C", 0.1667, 0.3333, 0.4231], ["C", 0.3333, 0.6667, 0.4231], ["C", 0.3333, 0.1667, 0.4231], ["C", 0.5, 0.5, 0.4231], ["C", 0.6667, 0.8333, 0.4231], ["C", 0.5, 1.0, 0.4231], ["C", 0.6667, 0.3333, 0.4231], ["C", 0.8333, 0.6667, 0.4231], ["C", 0.8333, 0.1667, 0.4231], ["Si", 1.0, 0.5, 0.3814], ["Si", 0.1667, 0.8333, 0.3814], ["Si", 0.0, 0.0, 0.3814], ["Si", 0.1667, 0.3333, 0.3814], ["Si", 0.3333, 0.6667, 0.3814], ["Si", 0.3333, 0.1667, 0.3814], ["Si", 0.5, 0.5, 0.3814], ["Si", 0.6667, 0.8333, 0.3814], ["Si", 0.5, 1.0, 0.3814], ["Si", 0.6667, 0.3333, 0.3814], ["Si", 0.8333, 0.6667, 0.3814], ["Si", 0.8333, 0.1667, 0.3814], ["C", 0.1667, 0.6667, 0.3675], ["C", 0.3333, 0.0, 0.3675], ["C", 0.1667, 0.1667, 0.3675], ["C", 0.3333, 0.5, 0.3675], ["C", 0.5, 0.8333, 0.3675], ["C", 0.5, 0.3333, 0.3675], ["C", 0.6667, 0.6667, 0.3675], ["C", 0.8333, 0.0, 0.3675], ["C", 0.6667, 0.1667, 0.3675], ["C", 0.8333, 0.5, 0.3675], ["C", 0.0, 0.8333, 0.3675], ["C", 0.0, 0.3333, 0.3675], ["H", 0.1667, 0.6667, 0.344], ["H", 0.3333, 0.0, 0.344], ["H", 0.1667, 0.1667, 0.344], ["H", 0.3333, 0.5, 0.344], ["H", 0.5, 0.8333, 0.344], ["H", 0.5, 0.3333, 0.344], ["H", 0.6667, 0.6667, 0.344], ["H", 0.8333, 0.0, 0.344], ["H", 0.6667, 0.1667, 0.344], ["H", 0.8333, 0.5, 0.344], ["H", 0.0, 0.8333, 0.344], ["H", 0.0, 0.3333, 0.344], ["Si", 0.0026, 0.5043, 0.0006], ["Si", 0.1712, 0.8403, 0.0007], ["Si", 0.005, 0.0102, 0.9991], ["Si", 0.1695, 0.3403, 0.9993], ["Si", 0.3408, 0.6738, 0.9998], ["Si", 0.3366, 0.1723, 0.0006], ["Si", 0.5077, 0.5028, 0.9995], ["Si", 0.6712, 0.8409, 0.0012], ["Si", 0.5028, 0.0036, 0.9992], ["Si", 0.6694, 0.3351, 0.9999], ["Si", 0.8342, 0.67, 0.9996], ["Si", 0.8367, 0.173, 0.9997], ["C", 0.171, 0.6713, 0.0134], ["C", 0.3374, 0.0044, 0.014], ["C", 0.1697, 0.173, 0.0138], ["C", 0.3399, 0.5055, 0.0124], ["C", 0.5029, 0.8388, 0.0142], ["C", 0.504, 0.337, 0.0141], ["C", 0.6699, 0.6713, 0.0139], ["C", 0.8387, 0.0072, 0.0137], ["C", 0.6683, 0.168, 0.0137], ["C", 0.8358, 0.5044, 0.0136], ["C", 0.0018, 0.8386, 0.0124], ["C", 0.0022, 0.3381, 0.0142], ["Si", 0.1676, 0.6673, 0.0553], ["Si", 0.3345, 0.0007, 0.0554], ["Si", 0.1669, 0.1678, 0.0552], ["Si", 0.3346, 0.5009, 0.0548], ["Si", 0.5002, 0.8343, 0.0555], ["Si", 0.5006, 0.334, 0.0554], ["Si", 0.6671, 0.667, 0.0554], ["Si", 0.8347, 0.0016, 0.0553], ["Si", 0.6666, 0.1665, 0.0552], ["Si", 0.8336, 0.5006, 0.0552], ["Si", 0.0, 0.8344, 0.0549], ["Si", 0.0001, 0.3339, 0.0554], ["C", 0.1667, 0.5, 0.0691], ["C", 0.3333, 0.8333, 0.0691], ["C", 0.1667, 1.0, 0.0691], ["C", 0.3333, 0.3333, 0.0691], ["C", 0.5, 0.6667, 0.0691], ["C", 0.5, 0.1667, 0.0691], ["C", 0.6667, 0.5, 0.0691], ["C", 0.8333, 0.8333, 0.0691], ["C", 0.6667, 1.0, 0.0691], ["C", 0.8333, 0.3333, 0.0691], ["C", 0.0, 0.6667, 0.0691], ["C", 0.0, 0.1667, 0.0691], ["Si", 0.1667, 0.5, 0.1108], ["Si", 0.3333, 0.8333, 0.1108], ["Si", 0.1667, 1.0, 0.1108], ["Si", 0.3333, 0.3333, 0.1108], ["Si", 0.5, 0.6667, 0.1108], ["Si", 0.5, 0.1667, 0.1108], ["Si", 0.6667, 0.5, 0.1108], ["Si", 0.8333, 0.8333, 0.1108], ["Si", 0.6667, 1.0, 0.1108], ["Si", 0.8333, 0.3333, 0.1108], ["Si", 0.0, 0.6667, 0.1108], ["Si", 0.0, 0.1667, 0.1108], ["C", 0.1667, 0.6667, 0.1247], ["C", 0.3333, 0.0, 0.1247], ["C", 0.1667, 0.1667, 0.1247], ["C", 0.3333, 0.5, 0.1247], ["C", 0.5, 0.8333, 0.1247], ["C", 0.5, 0.3333, 0.1247], ["C", 0.6667, 0.6667, 0.1247], ["C", 0.8333, 0.0, 0.1247], ["C", 0.6667, 0.1667, 0.1247], ["C", 0.8333, 0.5, 0.1247], ["C", 0.0, 0.8333, 0.1247], ["C", 0.0, 0.3333, 0.1247], ["Si", 0.1667, 0.6667, 0.1662], ["Si", 0.3333, 0.0, 0.1662], ["Si", 0.1667, 0.1667, 0.1662], ["Si", 0.3333, 0.5, 0.1662], ["Si", 0.5, 0.8333, 0.1662], ["Si", 0.5, 0.3333, 0.1662], ["Si", 0.6667, 0.6667, 0.1662], ["Si", 0.8333, 0.0, 0.1662], ["Si", 0.6667, 0.1667, 0.1662], ["Si", 0.8333, 0.5, 0.1662], ["Si", 0.0, 0.8333, 0.1662], ["Si", 0.0, 0.3333, 0.1662], ["C", 1.0, 0.5, 0.1799], ["C", 0.1667, 0.8333, 0.1799], ["C", 0.0, 0.0, 0.1799], ["C", 0.1667, 0.3333, 0.1799], ["C", 0.3333, 0.6667, 0.1799], ["C", 0.3333, 0.1667, 0.1799], ["C", 0.5, 0.5, 0.1799], ["C", 0.6667, 0.8333, 0.1799], ["C", 0.5, 1.0, 0.1799], ["C", 0.6667, 0.3333, 0.1799], ["C", 0.8333, 0.6667, 0.1799], ["C", 0.8333, 0.1667, 0.1799], ["Si", 1.0, 0.5, 0.2216], ["Si", 0.1667, 0.8333, 0.2216], ["Si", 0.0, 0.0, 0.2216], ["Si", 0.1667, 0.3333, 0.2216], ["Si", 0.3333, 0.6667, 0.2216], ["Si", 0.3333, 0.1667, 0.2216], ["Si", 0.5, 0.5, 0.2216], ["Si", 0.6667, 0.8333, 0.2216], ["Si", 0.5, 1.0, 0.2216], ["Si", 0.6667, 0.3333, 0.2216], ["Si", 0.8333, 0.6667, 0.2216], ["Si", 0.8333, 0.1667, 0.2216], ["C", 0.1667, 0.6667, 0.2355], ["C", 0.3333, 0.0, 0.2355], ["C", 0.1667, 0.1667, 0.2355], ["C", 0.3333, 0.5, 0.2355], ["C", 0.5, 0.8333, 0.2355], ["C", 0.5, 0.3333, 0.2355], ["C", 0.6667, 0.6667, 0.2355], ["C", 0.8333, 0.0, 0.2355], ["C", 0.6667, 0.1667, 0.2355], ["C", 0.8333, 0.5, 0.2355], ["C", 0.0, 0.8333, 0.2355], ["C", 0.0, 0.3333, 0.2355], ["H", 0.1667, 0.6667, 0.259], ["H", 0.3333, 0.0, 0.259], ["H", 0.1667, 0.1667, 0.259], ["H", 0.3333, 0.5, 0.259], ["H", 0.5, 0.8333, 0.259], ["H", 0.5, 0.3333, 0.259], ["H", 0.6667, 0.6667, 0.259], ["H", 0.8333, 0.0, 0.259], ["H", 0.6667, 0.1667, 0.259], ["H", 0.8333, 0.5, 0.259], ["H", 0.0, 0.8333, 0.259], ["H", 0.0, 0.3333, 0.259], ["O", 0.8194, 0.1463, 0.6381], ["Si", 0.0903, 0.7478, 0.8208], ["O", 0.7483, 0.4698, 0.6895], ["O", 0.0012, 0.4843, 0.64], ["O", 0.8192, 0.6609, 0.9631], ["O", 0.2959, 0.508, 0.8601], ["O", 0.9401, 0.7237, 0.6956], ["Sc", 0.3275, 0.0282, 0.9381], ["O", 0.4972, 0.2616, 0.686], ["Sc", 0.6672, 0.003, 0.664], ["O", 0.0625, 0.9221, 0.7436], ["O", 0.6703, 0.8527, 0.9661], ["Sc", 0.6353, 0.8076, 0.8345], ["O", 0.7123, 0.3107, 0.8047], ["O", 0.3503, 0.6927, 0.963], ["O", 0.7173, 0.7516, 0.7593], ["O", 0.0244, 0.2183, 0.7497], ["Sc", 0.7896, 0.7771, 0.8893], ["O", 0.3235, 0.3065, 0.7165], ["Sc", 0.0285, 0.0618, 0.8261], ["Si", 0.6612, 0.3048, 0.6745], ["O", 0.6566, 0.126, 0.8519], ["O", 0.5988, 0.9849, 0.9006], ["Sc", 0.5367, 0.814, 0.9351], ["O", 0.0028, 0.2081, 0.8528], ["Sc", 0.8623, 0.2149, 0.7282], ["Si", 0.0289, 0.0568, 0.9282], ["O", 0.9502, 0.6702, 0.8005], ["Si", 0.7414, 0.9035, 0.7736], ["O", 0.1511, 0.022, 0.9153], ["O", 0.5298, 0.3275, 0.7626], ["Sc", 0.1678, 0.1671, 0.7492], ["O", 0.0985, 0.0056, 0.691], ["O", 0.066, 0.2154, 0.9128], ["O", 0.3234, 0.6732, 0.6365], ["O", 0.5972, 0.8653, 0.7945], ["O", 0.369, 0.9871, 0.8612], ["O", 0.4985, 0.1738, 0.9122], ["O", 0.9557, 0.4351, 0.7077], ["O", 0.4076, 0.6624, 0.9039], ["Si", 0.0889, 0.8626, 0.7117], ["Si", 0.6616, 0.2765, 0.838], ["Sc", 0.5506, 0.3398, 0.8878], ["O", 0.6474, 0.6915, 0.9223], ["O", 0.4991, 0.0023, 0.6394], ["O", 0.5931, 0.6412, 0.8632], ["Si", 0.9046, 0.5575, 0.7134], ["O", 0.0913, 0.6624, 0.8512], ["Sc", 0.0095, 0.3469, 0.9384], ["O", 0.8376, 0.2783, 0.9075], ["O", 0.6736, 0.3307, 0.9645], ["O", 0.1802, 0.3339, 0.6417], ["O", 0.4079, 0.4063, 0.8942], ["O", 0.8257, 0.6643, 0.6374], ["Sc", 0.8464, 0.1158, 0.8833], ["Sc", 0.6685, 0.1872, 0.937], ["O", 0.4724, 0.0854, 0.788], ["O", 0.9875, 0.0076, 0.6411], ["Sc", 0.9025, 0.7263, 0.7633], ["Sc", 0.3246, 0.9915, 0.6615], ["O", 0.2438, 0.8061, 0.8036], ["Sc", 0.9062, 0.5287, 0.89], ["O", 0.3341, 0.1675, 0.9652], ["O", 0.6677, 0.3237, 0.6393], ["O", 0.5026, 0.004, 0.9617], ["O", 0.3212, 0.1593, 0.6399], ["O", 0.2521, 0.8933, 0.7017], ["O", 0.7946, 0.5457, 0.7403], ["Sc", 0.2531, 0.6705, 0.8762], ["O", 0.1, 0.8987, 0.8334], ["Si", 0.4398, 0.5625, 0.8816], ["O", 0.5024, 0.2598, 0.8428], ["Si", 0.6752, 0.5792, 0.9421], ["O", 0.4826, 0.4922, 0.6425], ["O", 0.0912, 0.5368, 0.9067], ["O", 0.2527, 0.5467, 0.6899], ["Si", 0.6098, 0.243, 0.7747], ["O", 0.8676, 0.9529, 0.7973], ["O", 0.8381, 0.1867, 0.9633], ["Sc", 0.5993, 0.7903, 0.7226], ["O", 0.5324, 0.5025, 0.9634], ["O", 0.7317, 0.9869, 0.7447], ["O", 0.2081, 0.1306, 0.8574], ["O", 0.9836, 0.1812, 0.6877], ["O", 0.4086, 0.7618, 0.7457], ["Sc", 0.3207, 0.091, 0.8217], ["O", 0.7001, 0.186, 0.6874], ["Sc", 0.1788, 0.6843, 0.9419], ["Si", 0.969, 0.0291, 0.6762], ["O", 0.4796, 0.8307, 0.8533], ["O", 0.4984, 0.8309, 0.6901], ["O", 0.8724, 0.9663, 0.9118], ["O", 0.0126, 0.5124, 0.964], ["O", 0.0101, 0.0265, 0.9629], ["Sc", 0.265, 0.7094, 0.7138], ["O", 0.2593, 0.8281, 0.9076], ["O", 0.951, 0.7387, 0.8893], ["O", 0.1797, 0.8466, 0.9644], ["O", 0.8074, 0.9248, 0.8571], ["O", 0.7531, 0.4047, 0.8616], ["Sc", 0.0608, 0.3963, 0.6705], ["O", 0.1954, 0.1387, 0.7958], ["O", 0.5726, 0.6083, 0.7008], ["O", 0.7113, 0.4959, 0.9149], ["O", 0.0682, 0.6872, 0.7313], ["O", 0.1601, 0.349, 0.9641], ["O", 0.8047, 0.9021, 0.687], ["Sc", 0.1588, 0.9133, 0.8787], ["Sc", 0.334, 0.308, 0.6703], ["Sc", 0.1905, 0.2884, 0.8747], ["O", 0.1738, 0.8441, 0.6389], ["Sc", 0.7548, 0.6869, 0.6733], ["O", 0.639, 0.8116, 0.6397], ["Si", 0.517, 0.9848, 0.8691], ["Sc", 0.4399, 0.6493, 0.6646], ["O", 0.7117, 0.2291, 0.7511], ["Sc", 0.4215, 0.8776, 0.7808], ["Sc", 0.5465, 0.4106, 0.7231]]}, "structure_after_r2scan": {"lattice_angstrom": [[9.228, 5.328, 0.0], [-9.228, 5.328, 0.0], [0.0, 0.0, 45.445]], "sites_fractional": [["Si", 0.9979, 0.4947, 0.6046], ["Si", 0.1617, 0.8293, 0.6027], ["Si", 0.9931, 0.9966, 0.6039], ["Si", 0.166, 0.33, 0.6044], ["Si", 0.3272, 0.6661, 0.6014], ["Si", 0.3285, 0.1623, 0.6031], ["Si", 0.4947, 0.4956, 0.6043], ["Si", 0.6585, 0.8267, 0.6026], ["Si", 0.4973, 0.9972, 0.6018], ["Si", 0.6654, 0.3293, 0.603], ["Si", 0.8298, 0.6635, 0.6026], ["Si", 0.8304, 0.162, 0.6028], ["C", 0.1598, 0.663, 0.5888], ["C", 0.3304, 0.9978, 0.5892], ["C", 0.1626, 0.1627, 0.5901], ["C", 0.3304, 0.4972, 0.5897], ["C", 0.4963, 0.8316, 0.5881], ["C", 0.497, 0.3303, 0.5905], ["C", 0.661, 0.6612, 0.5896], ["C", 0.8279, 0.9942, 0.5893], ["C", 0.6645, 0.1641, 0.5889], ["C", 0.8316, 0.4965, 0.5899], ["C", 0.9964, 0.8322, 0.5896], ["C", 0.9992, 0.3292, 0.59], ["Si", 0.1648, 0.6657, 0.5476], ["Si", 0.3329, 0.9998, 0.5476], ["Si", 0.1656, 0.1659, 0.548], ["Si", 0.3328, 0.4992, 0.5479], ["Si", 0.4997, 0.8334, 0.5472], ["Si", 0.4995, 0.3331, 0.5481], ["Si", 0.6651, 0.6654, 0.5479], ["Si", 0.8323, 0.9987, 0.5478], ["Si", 0.6665, 0.1662, 0.5475], ["Si", 0.8334, 0.4993, 0.5481], ["Si", 0.9994, 0.8334, 0.5479], ["Si", 0.0003, 0.3328, 0.5482], ["C", 0.1667, 0.5, 0.5339], ["C", 0.3333, 0.8333, 0.5339], ["C", 0.1667, 1.0, 0.5339], ["C", 0.3333, 0.3333, 0.5339], ["C", 0.5, 0.6667, 0.5339], ["C", 0.5, 0.1667, 0.5339], ["C", 0.6667, 0.5, 0.5339], ["C", 0.8333, 0.8333, 0.5339], ["C", 0.6667, 1.0, 0.5339], ["C", 0.8333, 0.3333, 0.5339], ["C", 0.0, 0.6667, 0.5339], ["C", 0.0, 0.1667, 0.5339], ["Si", 0.1667, 0.5, 0.4922], ["Si", 0.3333, 0.8333, 0.4922], ["Si", 0.1667, 1.0, 0.4922], ["Si", 0.3333, 0.3333, 0.4922], ["Si", 0.5, 0.6667, 0.4922], ["Si", 0.5, 0.1667, 0.4922], ["Si", 0.6667, 0.5, 0.4922], ["Si", 0.8333, 0.8333, 0.4922], ["Si", 0.6667, 1.0, 0.4922], ["Si", 0.8333, 0.3333, 0.4922], ["Si", 0.0, 0.6667, 0.4922], ["Si", 0.0, 0.1667, 0.4922], ["C", 0.1667, 0.6667, 0.4783], ["C", 0.3333, 0.0, 0.4783], ["C", 0.1667, 0.1667, 0.4783], ["C", 0.3333, 0.5, 0.4783], ["C", 0.5, 0.8333, 0.4783], ["C", 0.5, 0.3333, 0.4783], ["C", 0.6667, 0.6667, 0.4783], ["C", 0.8333, 0.0, 0.4783], ["C", 0.6667, 0.1667, 0.4783], ["C", 0.8333, 0.5, 0.4783], ["C", 0.0, 0.8333, 0.4783], ["C", 0.0, 0.3333, 0.4783], ["Si", 0.1667, 0.6667, 0.4368], ["Si", 0.3333, 0.0, 0.4368], ["Si", 0.1667, 0.1667, 0.4368], ["Si", 0.3333, 0.5, 0.4368], ["Si", 0.5, 0.8333, 0.4368], ["Si", 0.5, 0.3333, 0.4368], ["Si", 0.6667, 0.6667, 0.4368], ["Si", 0.8333, 0.0, 0.4368], ["Si", 0.6667, 0.1667, 0.4368], ["Si", 0.8333, 0.5, 0.4368], ["Si", 0.0, 0.8333, 0.4368], ["Si", 0.0, 0.3333, 0.4368], ["C", 1.0, 0.5, 0.4231], ["C", 0.1667, 0.8333, 0.4231], ["C", 0.0, 0.0, 0.4231], ["C", 0.1667, 0.3333, 0.4231], ["C", 0.3333, 0.6667, 0.4231], ["C", 0.3333, 0.1667, 0.4231], ["C", 0.5, 0.5, 0.4231], ["C", 0.6667, 0.8333, 0.4231], ["C", 0.5, 1.0, 0.4231], ["C", 0.6667, 0.3333, 0.4231], ["C", 0.8333, 0.6667, 0.4231], ["C", 0.8333, 0.1667, 0.4231], ["Si", 1.0, 0.5, 0.3814], ["Si", 0.1667, 0.8333, 0.3814], ["Si", 0.0, 0.0, 0.3814], ["Si", 0.1667, 0.3333, 0.3814], ["Si", 0.3333, 0.6667, 0.3814], ["Si", 0.3333, 0.1667, 0.3814], ["Si", 0.5, 0.5, 0.3814], ["Si", 0.6667, 0.8333, 0.3814], ["Si", 0.5, 1.0, 0.3814], ["Si", 0.6667, 0.3333, 0.3814], ["Si", 0.8333, 0.6667, 0.3814], ["Si", 0.8333, 0.1667, 0.3814], ["C", 0.1667, 0.6667, 0.3675], ["C", 0.3333, 0.0, 0.3675], ["C", 0.1667, 0.1667, 0.3675], ["C", 0.3333, 0.5, 0.3675], ["C", 0.5, 0.8333, 0.3675], ["C", 0.5, 0.3333, 0.3675], ["C", 0.6667, 0.6667, 0.3675], ["C", 0.8333, 0.0, 0.3675], ["C", 0.6667, 0.1667, 0.3675], ["C", 0.8333, 0.5, 0.3675], ["C", 0.0, 0.8333, 0.3675], ["C", 0.0, 0.3333, 0.3675], ["H", 0.1667, 0.6667, 0.344], ["H", 0.3333, 0.0, 0.344], ["H", 0.1667, 0.1667, 0.344], ["H", 0.3333, 0.5, 0.344], ["H", 0.5, 0.8333, 0.344], ["H", 0.5, 0.3333, 0.344], ["H", 0.6667, 0.6667, 0.344], ["H", 0.8333, 0.0, 0.344], ["H", 0.6667, 0.1667, 0.344], ["H", 0.8333, 0.5, 0.344], ["H", 0.0, 0.8333, 0.344], ["H", 0.0, 0.3333, 0.344], ["Si", 0.0021, 0.5021, 0.0005], ["Si", 0.1707, 0.8385, 0.0007], ["Si", 0.0048, 0.0077, 0.9994], ["Si", 0.1697, 0.3379, 0.9994], ["Si", 0.3411, 0.672, 0.9996], ["Si", 0.3361, 0.1708, 0.0005], ["Si", 0.5074, 0.5008, 0.9995], ["Si", 0.6711, 0.8388, 0.0009], ["Si", 0.503, 0.0023, 0.9994], ["Si", 0.6692, 0.3339, 1.0], ["Si", 0.8336, 0.6679, 0.9996], ["Si", 0.8368, 0.1711, 0.9999], ["C", 0.171, 0.6697, 0.0132], ["C", 0.3371, 0.0031, 0.0139], ["C", 0.1696, 0.1712, 0.0138], ["C", 0.3397, 0.5038, 0.0123], ["C", 0.503, 0.8371, 0.014], ["C", 0.5036, 0.3353, 0.0141], ["C", 0.6697, 0.6698, 0.0138], ["C", 0.8384, 0.0051, 0.0136], ["C", 0.6687, 0.1672, 0.0137], ["C", 0.8358, 0.5028, 0.0135], ["C", 0.0014, 0.8367, 0.0123], ["C", 0.0024, 0.3366, 0.0141], ["Si", 0.1676, 0.667, 0.0552], ["Si", 0.3344, 0.0005, 0.0554], ["Si", 0.1668, 0.1675, 0.0552], ["Si", 0.3347, 0.5006, 0.0548], ["Si", 0.5001, 0.834, 0.0554], ["Si", 0.5005, 0.3336, 0.0554], ["Si", 0.6669, 0.6668, 0.0553], ["Si", 0.8345, 0.0013, 0.0553], ["Si", 0.6666, 0.1663, 0.0552], ["Si", 0.8335, 0.5002, 0.0552], ["Si", 0.9998, 0.8339, 0.0549], ["Si", 0.0, 0.3335, 0.0554], ["C", 0.1667, 0.5, 0.0691], ["C", 0.3333, 0.8333, 0.0691], ["C", 0.1667, 1.0, 0.0691], ["C", 0.3333, 0.3333, 0.0691], ["C", 0.5, 0.6667, 0.0691], ["C", 0.5, 0.1667, 0.0691], ["C", 0.6667, 0.5, 0.0691], ["C", 0.8333, 0.8333, 0.0691], ["C", 0.6667, 1.0, 0.0691], ["C", 0.8333, 0.3333, 0.0691], ["C", 0.0, 0.6667, 0.0691], ["C", 0.0, 0.1667, 0.0691], ["Si", 0.1667, 0.5, 0.1108], ["Si", 0.3333, 0.8333, 0.1108], ["Si", 0.1667, 1.0, 0.1108], ["Si", 0.3333, 0.3333, 0.1108], ["Si", 0.5, 0.6667, 0.1108], ["Si", 0.5, 0.1667, 0.1108], ["Si", 0.6667, 0.5, 0.1108], ["Si", 0.8333, 0.8333, 0.1108], ["Si", 0.6667, 1.0, 0.1108], ["Si", 0.8333, 0.3333, 0.1108], ["Si", 0.0, 0.6667, 0.1108], ["Si", 0.0, 0.1667, 0.1108], ["C", 0.1667, 0.6667, 0.1247], ["C", 0.3333, 0.0, 0.1247], ["C", 0.1667, 0.1667, 0.1247], ["C", 0.3333, 0.5, 0.1247], ["C", 0.5, 0.8333, 0.1247], ["C", 0.5, 0.3333, 0.1247], ["C", 0.6667, 0.6667, 0.1247], ["C", 0.8333, 0.0, 0.1247], ["C", 0.6667, 0.1667, 0.1247], ["C", 0.8333, 0.5, 0.1247], ["C", 0.0, 0.8333, 0.1247], ["C", 0.0, 0.3333, 0.1247], ["Si", 0.1667, 0.6667, 0.1662], ["Si", 0.3333, 0.0, 0.1662], ["Si", 0.1667, 0.1667, 0.1662], ["Si", 0.3333, 0.5, 0.1662], ["Si", 0.5, 0.8333, 0.1662], ["Si", 0.5, 0.3333, 0.1662], ["Si", 0.6667, 0.6667, 0.1662], ["Si", 0.8333, 0.0, 0.1662], ["Si", 0.6667, 0.1667, 0.1662], ["Si", 0.8333, 0.5, 0.1662], ["Si", 0.0, 0.8333, 0.1662], ["Si", 0.0, 0.3333, 0.1662], ["C", 1.0, 0.5, 0.1799], ["C", 0.1667, 0.8333, 0.1799], ["C", 0.0, 0.0, 0.1799], ["C", 0.1667, 0.3333, 0.1799], ["C", 0.3333, 0.6667, 0.1799], ["C", 0.3333, 0.1667, 0.1799], ["C", 0.5, 0.5, 0.1799], ["C", 0.6667, 0.8333, 0.1799], ["C", 0.5, 1.0, 0.1799], ["C", 0.6667, 0.3333, 0.1799], ["C", 0.8333, 0.6667, 0.1799], ["C", 0.8333, 0.1667, 0.1799], ["Si", 1.0, 0.5, 0.2216], ["Si", 0.1667, 0.8333, 0.2216], ["Si", 0.0, 0.0, 0.2216], ["Si", 0.1667, 0.3333, 0.2216], ["Si", 0.3333, 0.6667, 0.2216], ["Si", 0.3333, 0.1667, 0.2216], ["Si", 0.5, 0.5, 0.2216], ["Si", 0.6667, 0.8333, 0.2216], ["Si", 0.5, 1.0, 0.2216], ["Si", 0.6667, 0.3333, 0.2216], ["Si", 0.8333, 0.6667, 0.2216], ["Si", 0.8333, 0.1667, 0.2216], ["C", 0.1667, 0.6667, 0.2355], ["C", 0.3333, 0.0, 0.2355], ["C", 0.1667, 0.1667, 0.2355], ["C", 0.3333, 0.5, 0.2355], ["C", 0.5, 0.8333, 0.2355], ["C", 0.5, 0.3333, 0.2355], ["C", 0.6667, 0.6667, 0.2355], ["C", 0.8333, 0.0, 0.2355], ["C", 0.6667, 0.1667, 0.2355], ["C", 0.8333, 0.5, 0.2355], ["C", 0.0, 0.8333, 0.2355], ["C", 0.0, 0.3333, 0.2355], ["H", 0.1667, 0.6667, 0.259], ["H", 0.3333, 0.0, 0.259], ["H", 0.1667, 0.1667, 0.259], ["H", 0.3333, 0.5, 0.259], ["H", 0.5, 0.8333, 0.259], ["H", 0.5, 0.3333, 0.259], ["H", 0.6667, 0.6667, 0.259], ["H", 0.8333, 0.0, 0.259], ["H", 0.6667, 0.1667, 0.259], ["H", 0.8333, 0.5, 0.259], ["H", 0.0, 0.8333, 0.259], ["H", 0.0, 0.3333, 0.259], ["O", 0.8235, 0.1511, 0.6384], ["Si", 0.0885, 0.728, 0.8215], ["O", 0.7719, 0.4639, 0.6876], ["O", 0.0022, 0.4806, 0.6402], ["O", 0.8193, 0.6561, 0.9631], ["O", 0.2973, 0.4994, 0.8594], ["O", 0.9495, 0.7114, 0.7004], ["Sc", 0.3311, 0.0254, 0.939], ["O", 0.5061, 0.2738, 0.6859], ["Sc", 0.6627, 0.9996, 0.6627], ["O", 0.0809, 0.9123, 0.7431], ["O", 0.67, 0.8497, 0.9657], ["Sc", 0.6587, 0.8013, 0.8326], ["O", 0.7092, 0.2994, 0.8039], ["O", 0.3504, 0.6892, 0.9626], ["O", 0.7415, 0.7336, 0.7572], ["O", 0.0312, 0.1971, 0.7513], ["Sc", 0.7943, 0.767, 0.89], ["O", 0.3205, 0.291, 0.7174], ["Sc", 0.03, 0.0451, 0.8275], ["Si", 0.6634, 0.3003, 0.6737], ["O", 0.6636, 0.1204, 0.8512], ["O", 0.6035, 0.9721, 0.8989], ["Sc", 0.5379, 0.8042, 0.9344], ["O", 0.0082, 0.1974, 0.853], ["Sc", 0.8699, 0.1908, 0.7296], ["Si", 0.0305, 0.0498, 0.9286], ["O", 0.9498, 0.6552, 0.8007], ["Si", 0.7502, 0.8753, 0.7726], ["O", 0.1524, 0.0146, 0.9158], ["O", 0.516, 0.2859, 0.7616], ["Sc", 0.1794, 0.1529, 0.7512], ["O", 0.101, 0.9971, 0.6886], ["O", 0.0669, 0.2072, 0.9127], ["O", 0.3242, 0.6735, 0.6366], ["O", 0.5961, 0.8201, 0.7915], ["O", 0.3718, 0.9653, 0.8608], ["O", 0.5002, 0.1653, 0.9119], ["O", 0.9509, 0.3985, 0.7076], ["O", 0.4147, 0.6591, 0.9017], ["Si", 0.0949, 0.8669, 0.7096], ["Si", 0.6626, 0.2669, 0.8374], ["Sc", 0.5533, 0.3308, 0.8873], ["O", 0.6477, 0.6834, 0.9222], ["O", 0.496, 0.9985, 0.6388], ["O", 0.6, 0.6337, 0.8623], ["Si", 0.9081, 0.5246, 0.7153], ["O", 0.0833, 0.638, 0.8517], ["Sc", 0.0117, 0.3416, 0.9387], ["O", 0.8393, 0.2713, 0.9072], ["O", 0.6731, 0.3294, 0.9644], ["O", 0.1787, 0.3262, 0.6414], ["O", 0.4124, 0.4002, 0.8929], ["O", 0.826, 0.6666, 0.638], ["Sc", 0.8514, 0.1071, 0.8838], ["Sc", 0.6706, 0.185, 0.9377], ["O", 0.4773, 0.0574, 0.7899], ["O", 0.9839, 0.0022, 0.6402], ["Sc", 0.9174, 0.6969, 0.7606], ["Sc", 0.3211, 0.982, 0.661], ["O", 0.2422, 0.783, 0.8047], ["Sc", 0.9099, 0.5193, 0.889], ["O", 0.3346, 0.1656, 0.9651], ["O", 0.6651, 0.3206, 0.6389], ["O", 0.5036, 0.0039, 0.9619], ["O", 0.324, 0.1572, 0.6401], ["O", 0.2457, 0.8708, 0.7009], ["O", 0.7894, 0.5081, 0.7405], ["Sc", 0.2518, 0.6589, 0.8765], ["O", 0.1037, 0.8811, 0.8345], ["Si", 0.4446, 0.556, 0.8799], ["O", 0.5005, 0.2422, 0.8429], ["Si", 0.6751, 0.5709, 0.9423], ["O", 0.4808, 0.4886, 0.6418], ["O", 0.0945, 0.5293, 0.9069], ["O", 0.2531, 0.5322, 0.6886], ["Si", 0.6077, 0.2142, 0.7746], ["O", 0.8605, 0.9306, 0.7999], ["O", 0.8386, 0.1845, 0.9634], ["Sc", 0.6024, 0.7762, 0.7216], ["O", 0.5319, 0.4985, 0.9634], ["O", 0.744, 0.965, 0.7444], ["O", 0.2094, 0.1152, 0.8581], ["O", 0.9691, 0.1572, 0.688], ["O", 0.4106, 0.7465, 0.7453], ["Sc", 0.3226, 0.0681, 0.8219], ["O", 0.6854, 0.1722, 0.6866], ["Sc", 0.1765, 0.6796, 0.9424], ["Si", 0.962, 0.0116, 0.6752], ["O", 0.5018, 0.8299, 0.8488], ["O", 0.5075, 0.8246, 0.6902], ["O", 0.8738, 0.9573, 0.9124], ["O", 0.0112, 0.5066, 0.9639], ["O", 0.0111, 0.0228, 0.9633], ["Sc", 0.2588, 0.6852, 0.7147], ["O", 0.2608, 0.8189, 0.908], ["O", 0.9571, 0.7299, 0.8898], ["O", 0.1801, 0.8433, 0.9644], ["O", 0.8254, 0.9162, 0.8577], ["O", 0.7527, 0.3973, 0.8607], ["Sc", 0.0519, 0.3772, 0.6689], ["O", 0.1965, 0.1172, 0.7969], ["O", 0.5727, 0.5905, 0.7012], ["O", 0.7122, 0.4895, 0.9147], ["O", 0.0637, 0.6339, 0.735], ["O", 0.1613, 0.3448, 0.9641], ["O", 0.8087, 0.8754, 0.6871], ["Sc", 0.1639, 0.9057, 0.8796], ["Sc", 0.3377, 0.3098, 0.6695], ["Sc", 0.1948, 0.2779, 0.8747], ["O", 0.1699, 0.8404, 0.6384], ["Sc", 0.7645, 0.6625, 0.6764], ["O", 0.6356, 0.8165, 0.6387], ["Si", 0.5263, 0.9728, 0.867], ["Sc", 0.4447, 0.6485, 0.6632], ["O", 0.7125, 0.1982, 0.7522], ["Sc", 0.4233, 0.8466, 0.7829], ["Sc", 0.5375, 0.3926, 0.7247]]}, "definitions": "The barrier for holes is the channel's valence edge less the insulator's, and that for electrons is the insulator's conduction edge less the channel's. By our own rule, the glass's valence edge passes over one filled level for every 20 anions, which in oxides usually puts it 0.2 to 0.7 eV under the highest, and with nitrogen can put it further. Its conduction edge passes over up to as many empty levels that are spread over fewer than ten atoms.", "notes_on_the_results": {"known_limit": "Against 12 measured cases on GaN and SiC, ten of this method's conduction edges were within about 0.8 eV, as often high as low. MgO's was about 3 eV too low, and that of an oxide of Al and Ti 1.5 eV too high. So a change in the barrier for electrons between insulators was no better than predicting none. "}, "run_times": ["r²SCAN and HSE06 on the channel's crystal (8 atoms): 8 s on 16 vCPUs (Intel Xeon).", "melt, quench and vibrations of the glass with PET-MAD, 6 runs (106 atoms): 912 to 1,011 s each on 4 vCPUs (Intel Xeon).", "r²SCAN relaxation of the glass in the DFT code, 6 runs (106 atoms): 208 to 504 s each on 16 vCPUs (AMD EPYC, Intel Xeon).", "levels of the glass in the DFT code, once with HSE06 and twice with dielectric-dependent PBE0, 6 runs (106 atoms): 251 to 939 s each on 16 vCPUs (AMD EPYC, Intel Xeon).", "melt and quench of the insulator on the channel with PET-MAD, 10 runs (286 atoms): 1,022 to 4,413 s each on 16 vCPUs (AMD EPYC, Intel Xeon).", "r²SCAN relaxation of the stack in the DFT code, 10 runs (382 atoms): 162 to 397 s each on 16 vCPUs (AMD EPYC, Intel Xeon)."]}